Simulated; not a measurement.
{"formula": "Rb3Cu2CdCl9", "space_group": "P-3m1", "property": "band gap", "method": {"name": "HSE06, without phonons or spin–orbit coupling", "program": "dft", "known_error": "In our tests on 44 magnetic insulators of 3d metals, HSE06 missed the measured gap, mostly an edge of absorption, by 0.7 eV on average, and was usually too wide."}, "notes": ["Whether the gap is direct is judged in the zone of the magnetic cell, which is twice as large as the crystal's primitive cell and folds its bands.", "The remaining notes are on the crystal's structure and ground state.", "Without a U, r²SCAN+rVV10 can turn an insulating oxide or halide with moments into a metal.", "r²SCAN+rVV10 can give a metal moments that are too large, or that the real one lacks, and can choose the wrong order."], "caution": "The crystal's structure or ground state is in some doubt; see the notes after the results.", "values": {"band_gap_eV": 0.76, "gap_type": "direct", "least_direct_gap_eV": 0.76, "sizes_of_the_largest_moments_within_atomic_spheres_μB": {"Cu": 0.69}}, "structure": {"cell": {"a": 6.975, "c": 8.57}, "sites": [["Rb", "1a", 0, 0, 0], ["Rb", "2d", "1/3", "2/3", 0.3335], ["Cu", "2d", "1/3", "2/3", 0.8448], ["Cd", "1b", 0, 0, 0.5], ["Cl", "3e", 0.5, 0, 0], ["Cl", "6i", 0.1725, 0.8275, 0.6776]], "relaxed_in": "r²SCAN+rVV10", "starting_structure": "a calculated one from the Alexandria database"}, "ground_state": {"method": "r²SCAN+rVV10", "program": "dft", "energy_above_hull_meV_per_atom": 32, "band_gap_eV": 0.0, "magnetic_order": "antiferromagnetic"}, "notes_on_the_results": {"notes": ["The structure was relaxed as a metal's, since r²SCAN+rVV10 leaves it no gap.", "The remaining notes are on the crystal's structure and ground state.", "In its magnetic order, a distortion strains the crystal by up to 0.9% and shifts atoms by up to 0.04 Å, which is averaged out in the structure that is given."]}, "run_times": {"this_property": ["HSE06 single point with band energies, 3 runs (30 atoms, 18 k-points, spin-polarised): from 1.9 min to 3.4 min (both of those: bands at 9 k-points) on 32 vCPUs (Intel Xeon), summing to 8.1 min.", "PBEsol+U single point, 6 runs (30 atoms, 4 k-points, spin-polarised): 19 to 53 s each on 4 vCPUs (Intel Xeon), summing to 3.2 min.", "PBEsol+U search for the lowest filling of the orbitals (30 atoms, 4 k-points, spin-polarised, light settings): 65 s on 4 vCPUs (Intel Xeon).", "Together these used 4.6 vCPU-hours."]}}